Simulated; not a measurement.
{"formula": "FeCrV2O8", "space_group": "C2/m", "property": "refractive index and optical absorption", "method": {"name": "r²SCAN+U by independent particles, moved to HSE06's gap, without excitons, local fields, phonons or spin–orbit coupling", "program": "dft", "known_error": "We have no test on magnets, and in our tests on 54 other crystals with direct gaps over 1.2 eV, it missed the refractive index measured below the gap by 3% on average."}, "notes": ["In a magnet one shift for all transitions is crude, and those within an ion's own shell, which colour many such crystals, are missing. Its magnetic order, with its orbitals, has less symmetry than the given structure, and so adds to any difference between polarisations. Domains, or warmth, would average that part out.", "The onsets share the error of HSE06's gap. In our tests on 44 magnetic insulators of 3d metals, HSE06 missed the measured gap, mostly an edge of absorption, by 0.7 eV on average, and was usually too wide.", "The remaining notes are on the crystal's structure and ground state.", "In our tests on oxides, the gap in r²SCAN with a U missed measured ones by 0.5 eV on average, and was about as often too wide as too narrow.", "r²SCAN+U can choose the wrong magnetic order, or give one to a crystal that really has none."], "structure": {"cell": {"a": 9.835, "b": 8.968, "c": 6.816, "beta": 107.23}, "sites": [["Fe", "4g", 0, 0.1866, 0], ["Cr", "4i", 0.2029, 0, 0.3583], ["V", "4h", 0, 0.2523, 0.5], ["V", "4i", 0.2719, 0, 0.8994], ["O", "4i", 0.1415, 0, 0.0428], ["O", "4i", 0.2073, 0, 0.6411], ["O", "8j", 0.0455, 0.1516, 0.3024], ["O", "8j", 0.1364, 0.3429, 0.0251], ["O", "8j", 0.1446, 0.3537, 0.6084]], "relaxed_in": "r²SCAN+U (U = 2.5 eV on Fe, 1 eV on Cr and 1 eV on V)", "starting_structure": "a calculated one from the Open Quantum Materials Database"}, "values": {"refractive_index_at_long_wavelengths": 2.24, "electronic_permittivity": 5.01, "refractive_index_at_589_nm": 2.35, "refractive_index_at_589_nm_by_polarisation": {"at 31° from c": 2.29, "at 5° from b": 2.36, "at 49° from a": 2.4}, "birefringence_at_long_wavelengths": 0.096, "birefringence_at_589_nm": 0.113, "abbe_number": 14, "onset_of_direct_absorption_at_1_per_μm_eV": 3.25, "onset_above_band_gap_eV": 0.23, "onset_of_direct_absorption_at_10_per_μm_eV": 3.56, "direct_absorption_at_589_nm_per_μm": 0, "efficiency_of_an_ideal_solar_cell_0.5_μm_thick_by_direct_absorption_percent": 3.2}, "ground_state": {"method": "r²SCAN+U", "program": "dft", "energy_above_hull_meV_per_atom": 15, "magnetic_order": "antiferromagnetic"}, "notes_on_the_results": {"notes": ["Every transition is moved up by 1.15 eV, which makes the least direct gap 3.03 eV, as in HSE06. That is also its band gap, to within 0.02 eV.", "The transition across r²SCAN+U's least direct gap is forbidden or nearly so: its Kane energy 2|p|²/m is under 0.01 eV. The first transition at that point whose mean Kane energy is 1 eV or more lies 2.34 eV higher.", "Some polarisation reaches 1 per μm at 3.03 eV, and at 3.32 eV all of them do, a spread of 0.30 eV. The first polarisation lies at 28° from c and the last at 42° from b, 88° apart. In between, the strongest absorption falls back to 0.98 per μm, at 3.19 eV.", "Up to 10 eV, the mean ε₂, smoothed by 0.1 eV, has a peak of 6.3 at 5.7 eV.", "Sunlight (AM1.5G) offers 1.8 mA/cm² above the band gap of 3.02 eV, of which a film 500 nm thick on a mirror, with no reflection at its front, absorbs 1.3. With only the radiative loss of a perfect absorber with that gap, a film's efficiency would be 3.2%."]}, "run_times": {"this_property": ["HSE06 single point with band energies (48 atoms, 18 k-points, bands at 7 k-points, spin-polarised): 86 s on 32 vCPUs (AMD EPYC).", "r²SCAN+U single point with independent-particle optics (48 atoms, 72 k-points, 418 bands, k·p interpolation between the k-points, spin-polarised): 5.4 min on 16 vCPUs (AMD EPYC).", "r²SCAN+U single point with independent-particle optics (48 atoms, 72 k-points, 1 k-point for the optics, 145 empty bands, spin-polarised): 2.3 min on 16 vCPUs (AMD EPYC).", "Together these used 2.8 vCPU-hours."]}}